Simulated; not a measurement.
{"material": "amorphous Hf₆₀Al₁₆Zr₁₆Ta₈ oxide", "nominal_atomic_percent": {"Al": 5.41, "Hf": 20.27, "O": 66.22, "Ta": 2.7, "Zr": 5.41}, "how_its_cells_were_made": "The learned potential PET-MAD-S 1.6 cooled 6 melts of about 99 atoms (starting temperature 4000 to 4400 K) at 93 to 260 K/ps, with its pressure corrected to DFT's, to 45% of their starting temperature, and then to 300 K in a few ps. VASP, in r²SCAN+rVV10 without spin, then relaxed each glass's atoms and volume at 0 K. Springs kept the hot anions from pairing. So fast a quench leaves more disorder than a real glass has, and the composition may really crystallise or unmix.", "cell": "Number 5 of 6. One cell's values scatter about the glass's.", "atoms_in_the_cell": {"Al": 6, "Hf": 20, "O": 66, "Ta": 2, "Zr": 6}, "structure": {"method": "A learned potential's quench, last relaxed in r²SCAN+rVV10 by our DFT code.", "cubic_cell_side_angstrom": 10.578, "positions_angstrom": {"Al": [[3.75, 7.39, 1.11], [8.5, 0.3, 2.53], [3.03, 9.62, 9.44], [4.47, 4.81, 9.66], [1.23, 7.33, 5.31], [1.12, 2.4, 7.89]], "Hf": [[7.74, 0.8, 9.76], [9.41, 4.76, 6.2], [9.35, 6.19, 2.67], [9.8, 1.7, 5.25], [0.63, 7.6, 10.31], [6.89, 3.1, 7.52], [0.76, 8.68, 2.57], [5.11, 10.3, 1.53], [8.91, 8.58, 5.1], [8.53, 6.83, 8.02], [10.44, 9.61, 7.73], [1.74, 5.72, 7.7], [4.69, 6.36, 6.39], [5.99, 0.84, 4.54], [4.01, 1.92, 9.95], [0.37, 0.87, 0.12], [3.98, 3.43, 6.63], [6.12, 7.02, 2.89], [3.68, 8.95, 4.31], [7.55, 3.56, 3.69]], "O": [[3.93, 1.53, 1.45], [1.91, 3.84, 7.2], [5.72, 4.28, 0.38], [5.71, 4.64, 6.5], [6.16, 5.02, 3.57], [9.77, 10.51, 5.95], [4.42, 6.53, 10.2], [0.85, 2.47, 4.24], [0.1, 8.17, 6.34], [2.2, 7.68, 3.88], [7.22, 1.0, 7.78], [10.39, 7.42, 3.99], [9.62, 9.77, 3.29], [5.14, 3.29, 8.67], [9.68, 4.72, 0.31], [4.18, 8.99, 0.03], [0.78, 5.07, 2.39], [1.1, 2.16, 1.53], [4.15, 10.14, 8.17], [8.37, 1.58, 3.78], [7.71, 2.88, 9.57], [5.83, 7.63, 7.61], [7.84, 3.3, 1.73], [2.99, 3.57, 2.87], [6.76, 10.58, 2.57], [0.69, 2.69, 9.58], [2.06, 7.62, 1.21], [2.7, 7.1, 6.48], [4.41, 8.51, 2.46], [6.95, 9.49, 9.28], [4.81, 10.11, 5.8], [1.96, 10.22, 3.02], [9.7, 8.1, 9.09], [7.61, 5.86, 1.7], [7.38, 6.23, 9.68], [0.79, 5.57, 5.59], [3.41, 4.79, 5.22], [4.37, 6.02, 2.12], [8.95, 0.8, 0.92], [3.15, 1.98, 7.99], [8.32, 8.79, 7.16], [4.37, 0.21, 3.48], [3.14, 1.81, 5.32], [8.06, 4.73, 7.71], [9.28, 4.62, 4.07], [5.76, 2.55, 3.44], [6.42, 8.22, 1.18], [1.47, 5.77, 9.78], [7.22, 9.94, 5.23], [10.04, 7.45, 1.35], [3.22, 3.77, 10.52], [0.57, 9.58, 0.67], [8.08, 3.07, 5.7], [5.54, 2.08, 6.18], [1.26, 0.61, 7.46], [7.91, 7.5, 3.62], [10.26, 2.82, 6.84], [8.51, 6.58, 5.97], [2.29, 9.68, 5.67], [10.27, 5.79, 7.86], [5.74, 0.9, 10.46], [1.64, 8.72, 8.84], [5.1, 7.5, 4.74], [9.68, 0.39, 9.08], [3.79, 5.33, 8.04], [2.45, 0.57, 10.08]], "Ta": [[7.81, 4.44, 0.24], [3.14, 0.41, 6.67]], "Zr": [[6.05, 7.77, 9.9], [6.44, 9.68, 7.22], [4.84, 4.06, 2.24], [1.11, 4.08, 0.52], [2.56, 1.51, 3.07], [1.61, 4.38, 4.11]]}}, "density": {"method": "The volume that VASP's r²SCAN+rVV10 gave after the learned potential's quench.", "known_error": "It was 4% from the measured density (root mean square) in 45 oxide glasses and dense films.", "g_per_cm3": 7.99}, "thermal_conductivity": {"method": "Calculated by the harmonic theory of Allen and Feldman, in r²SCAN+rVV10 without spin, by our plane-wave PAW DFT code. That relaxed the cell's atoms again at its volume, to 0.003 eV/Å, and found its force constants by perturbation theory, at 500 eV and Γ. They were interpolated to 4×4×4 wavevectors, with the long-ranged forces of the Born charges. A mode's diffusivity sums its couplings to the others by the heat flux, and we gave that sum's delta function a Gaussian's standard deviation of 1.2 meV, which is four spacings of the lower half of the modes. The modes have Bose–Einstein statistics, and the structure is frozen at every temperature. Anharmonicity, the long free paths of sound waves, any electrons' heat and a film's interfaces are left out.", "known_error": "It usually reads low, and it failed its check on films. For about 55 bulk oxide glasses at room temperature, it gave a median 0.8 of the measured value, and 0.65 to 1.1 for eight in ten. About a quarter of those were measured as diffusivities, which we multiplied by our own heat capacities. For 19 oxide and nitride films the median was 0.8 too, but that range was 0.5 to 1.6, and it predicted the changes between one laboratory's films no better than assuming none. In–Zn and In–Ga–Zn oxides read 0.45 to 0.75, and no oxide of Hf or Zr could be checked. Other temperatures are nearly unchecked, and the cold values can be much lower still, as Si₃N₄'s was at 100 K.", "cautions": ["Some of these results are doubtful; see the notes after them."], "at_300_k_w_per_m_k": 0.902, "along_x_y_and_z_at_300_k_w_per_m_k": [0.855, 0.897, 0.953], "by_temperature_w_per_m_k": {"100 K": 0.41, "150 K": 0.589, "200 K": 0.727, "250 K": 0.828, "300 K": 0.902, "400 K": 0.994, "500 K": 1.05, "600 K": 1.08}, "notes_on_the_results": {"cautions": ["In this cell, the Bragg reflections are near or over our limit for a glass, so there may be some crystalline order."]}}, "dielectric_response": {"method": "Perturbation theory in r²SCAN+rVV10 by our DFT code, on a shifted 2×2×2 mesh, with the ions' part from the harmonic modes at Γ. One soft mode can dominate that part in a cell.", "known_error": "These weren't themselves checked against measurements. In 356 oxide cells both constants were a median 2% above those of a method in VASP, whose static constant erred by about 25% against measured oxides. That one was 1.6 to 1.8 times too high for five of nine films with much La or Zr, and only 0.4 to 0.6 of the four highest measured constants, those of Nb₂O₅, SrTa₂O₆, LaLuO₃ and a bismuth borate.", "electronic_dielectric_constant": 4.33, "static_dielectric_constant": 21.4, "mean_born_charges_e": {"Al": 3.1, "Hf": 5.01, "O": -2.46, "Ta": 6.04, "Zr": 5.22}}, "notes_on_the_results": {"remarks": ["1 of the 6 melts showed Bragg peaks at first, and ended amorphous only when cooled again, faster."]}, "run_times": ["r²SCAN+rVV10 relaxation, perturbation theory with a field and Allen–Feldman sums in our DFT code (100 atoms): 645 s on 16 vCPUs (AMD EPYC)."]}